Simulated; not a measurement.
{"material": "amorphous La₀.₉Ti₀.₁O₁.₅₅ on GaN", "family": "amorphous insulators on GaN and silicon carbide", "design": {"channel": "GaN", "host": "La", "guest": "Ti", "share": 0.1, "nitrogen": 0}, "what": "one periodic stack of amorphous La₀.₉Ti₀.₁O₁.₅₅ and GaN(0001), with two interfaces", "formula": "Ga120La34Ti4H18N120O68", "method": "Quenched from the melt with the learned potential PET-MAD, and partly relaxed in r²SCAN with the channel's inner planes held. The barriers use this stack's line-up, HSE06 edges for the channel, and dielectric-dependent PBE0 edges for the vibrating glass. The channel is two mirrored halves, whose backs are capped with hydrogen and face each other across a gap.", "check_against_measurements": {"summary": "Barriers for holes were compared with 18 photoemission values from three groups, mostly of simple oxides on GaN. A change of insulator within one group's values was 0.63 eV off, against 1.03 eV for predicting no change, but among the metal oxides alone it was hardly better than predicting no change. Barriers for electrons failed the same check (1.6 eV off, no better than no change), and oxynitrides, the interface's own dipole and the other properties are unchecked.", "properties": {"barrier for holes": {"bar": "missed, with an error in a change of 0.63 eV, where 0.5 was allowed and predicting no change gives 1.03", "least_change_taken_as_resolved": "0.65 eV"}}, "failed": {"barrier for electrons": "an error in a change of 1.63 eV, against a bar of 0.50 and 1.60 for predicting no change"}}, "known_limit": "Against 12 measured cases on GaN and SiC, ten of this method's conduction edges were within about 0.8 eV, as often high as low. MgO's was about 3 eV too low, and that of an oxide of Al and Ti 1.5 eV too high. So a change in the barrier for electrons between insulators was no better than predicting none.", "caveats": ["By our own rule, a cell is partly crystallised if its cations' strongest Bragg peak is over half a perfect crystal's. Glassy ones have 0.15 to 0.4 of it, and some lie between.", "The hybrid's gaps of these glasses can miss those of real films by about 2 eV either way. Silica's is 9.9 eV against a measured 8.9 (Afanas'ev and Stesmans, 2000), and MgO's barriers on GaN are 2.3 eV for holes and 0.1 for electrons, against a measured 1.2 and 2.8 (Supardan and colleagues, 2019)."], "against_photoemission": "This very pair wasn't compared. In the check's La₂O₃ on GaN, the barrier for holes is 0.97 eV below one group's measured value. This design may miss by another amount.", "quench_ps": 13.8, "partly_crystallised": false, "strongest_bragg_peak_of_the_cations": 0.368, "barriers_ev": {"electrons": 2.056, "holes": -0.088}, "r2scan_gap_at_one_k_point_ev": 1.891, "largest_force_left_ev_angstrom": 0.24, "structure_from_learned_potential": {"lattice_angstrom": [[9.567, 5.524, 0.0], [-9.567, 5.524, 0.0], [0.0, 0.0, 47.112]], "sites_fractional": [["Ga", 0.0061, 0.4991, 0.593], ["Ga", 0.1746, 0.841, 0.5945], ["Ga", 0.0055, 0.0011, 0.5873], ["Ga", 0.1693, 0.3336, 0.5986], ["Ga", 0.3401, 0.672, 0.5979], ["Ga", 0.3387, 0.1663, 0.5968], ["Ga", 0.5059, 0.4999, 0.5983], ["Ga", 0.6773, 0.8307, 0.5957], ["Ga", 0.5049, 0.0086, 0.596], ["Ga", 0.6731, 0.3363, 0.5936], ["Ga", 0.8447, 0.6656, 0.5949], ["Ga", 0.8369, 0.1643, 0.5935], ["N", 0.1727, 0.6706, 0.5829], ["N", 0.3393, 0.0039, 0.581], ["N", 0.1729, 0.1699, 0.5826], ["N", 0.3376, 0.5016, 0.5843], ["N", 0.5092, 0.838, 0.5839], ["N", 0.5034, 0.3339, 0.583], ["N", 0.6733, 0.6632, 0.5825], ["N", 0.8375, 0.9995, 0.5809], ["N", 0.6728, 0.1691, 0.5811], ["N", 0.8401, 0.4997, 0.5804], ["N", 0.0057, 0.835, 0.5806], ["N", 0.0056, 0.3309, 0.5815], ["Ga", 0.1683, 0.6674, 0.5406], ["Ga", 0.3345, 0.001, 0.54], ["Ga", 0.17, 0.1699, 0.5399], ["Ga", 0.3342, 0.5006, 0.5418], ["Ga", 0.5007, 0.8339, 0.5413], ["Ga", 0.5003, 0.3339, 0.5408], ["Ga", 0.6668, 0.6654, 0.5408], ["Ga", 0.8318, 0.9996, 0.5389], ["Ga", 0.6668, 0.1667, 0.5398], ["Ga", 0.8339, 0.4997, 0.5395], ["Ga", 0.0004, 0.8315, 0.5389], ["Ga", 0.0013, 0.3329, 0.5401], ["N", 0.0, 0.5, 0.5268], ["N", 0.1667, 0.8333, 0.5268], ["N", 0.0, 0.0, 0.5268], ["N", 0.1667, 0.3333, 0.5268], ["N", 0.3333, 0.6667, 0.5268], ["N", 0.3333, 0.1667, 0.5268], ["N", 0.5, 0.5, 0.5268], ["N", 0.6667, 0.8333, 0.5268], ["N", 0.5, 0.0, 0.5268], ["N", 0.6667, 0.3333, 0.5268], ["N", 0.8333, 0.6667, 0.5268], ["N", 0.8333, 0.1667, 0.5268], ["Ga", 0.0, 0.5, 0.4853], ["Ga", 0.1667, 0.8333, 0.4853], ["Ga", 0.0, 0.0, 0.4853], ["Ga", 0.1667, 0.3333, 0.4853], ["Ga", 0.3333, 0.6667, 0.4853], ["Ga", 0.3333, 0.1667, 0.4853], ["Ga", 0.5, 0.5, 0.4853], ["Ga", 0.6667, 0.8333, 0.4853], ["Ga", 0.5, 0.0, 0.4853], ["Ga", 0.6667, 0.3333, 0.4853], ["Ga", 0.8333, 0.6667, 0.4853], ["Ga", 0.8333, 0.1667, 0.4853], ["N", 0.1667, 0.6667, 0.4717], ["N", 0.3333, 1.0, 0.4717], ["N", 0.1667, 0.1667, 0.4717], ["N", 0.3333, 0.5, 0.4717], ["N", 0.5, 0.8333, 0.4717], ["N", 0.5, 0.3333, 0.4717], ["N", 0.6667, 0.6667, 0.4717], ["N", 0.8333, 1.0, 0.4717], ["N", 0.6667, 0.1667, 0.4717], ["N", 0.8333, 0.5, 0.4717], ["N", 0.0, 0.8333, 0.4717], ["N", 1.0, 0.3333, 0.4717], ["Ga", 0.1667, 0.6667, 0.4302], ["Ga", 0.3333, 1.0, 0.4302], ["Ga", 0.1667, 0.1667, 0.4302], ["Ga", 0.3333, 0.5, 0.4302], ["Ga", 0.5, 0.8333, 0.4302], ["Ga", 0.5, 0.3333, 0.4302], ["Ga", 0.6667, 0.6667, 0.4302], ["Ga", 0.8333, 1.0, 0.4302], ["Ga", 0.6667, 0.1667, 0.4302], ["Ga", 0.8333, 0.5, 0.4302], ["Ga", 0.0, 0.8333, 0.4302], ["Ga", 1.0, 0.3333, 0.4302], ["N", 0.0, 0.5, 0.4166], ["N", 0.1667, 0.8333, 0.4166], ["N", 0.0, 0.0, 0.4166], ["N", 0.1667, 0.3333, 0.4166], ["N", 0.3333, 0.6667, 0.4166], ["N", 0.3333, 0.1667, 0.4166], ["N", 0.5, 0.5, 0.4166], ["N", 0.6667, 0.8333, 0.4166], ["N", 0.5, 0.0, 0.4166], ["N", 0.6667, 0.3333, 0.4166], ["N", 0.8333, 0.6667, 0.4166], ["N", 0.8333, 0.1667, 0.4166], ["Ga", 0.0, 0.5, 0.375], ["Ga", 0.1667, 0.8333, 0.375], ["Ga", 0.0, 0.0, 0.375], ["Ga", 0.1667, 0.3333, 0.375], ["Ga", 0.3333, 0.6667, 0.375], ["Ga", 0.3333, 0.1667, 0.375], ["Ga", 0.5, 0.5, 0.375], ["Ga", 0.6667, 0.8333, 0.375], ["Ga", 0.5, 0.0, 0.375], ["Ga", 0.6667, 0.3333, 0.375], ["Ga", 0.8333, 0.6667, 0.375], ["Ga", 0.8333, 0.1667, 0.375], ["N", 0.1667, 0.6667, 0.3615], ["N", 0.3333, 1.0, 0.3615], ["N", 0.1667, 0.1667, 0.3615], ["N", 0.3333, 0.5, 0.3615], ["N", 0.5, 0.8333, 0.3615], ["N", 0.5, 0.3333, 0.3615], ["N", 0.6667, 0.6667, 0.3615], ["N", 0.8333, 1.0, 0.3615], ["N", 0.6667, 0.1667, 0.3615], ["N", 0.8333, 0.5, 0.3615], ["N", 0.0, 0.8333, 0.3615], ["N", 1.0, 0.3333, 0.3615], ["H", 0.3333, 1.0, 0.3398], ["H", 0.1667, 0.1667, 0.3398], ["H", 0.3333, 0.5, 0.3398], ["H", 0.5, 0.8333, 0.3398], ["H", 0.6667, 0.6667, 0.3398], ["H", 0.6667, 0.1667, 0.3398], ["H", 0.8333, 0.5, 0.3398], ["H", 0.0, 0.8333, 0.3398], ["H", 1.0, 0.3333, 0.3398], ["Ga", 0.9979, 0.4998, 0.002], ["Ga", 0.1596, 0.827, 0.9982], ["Ga", 0.9944, 0.9936, 0.9978], ["Ga", 0.1641, 0.3314, 0.9974], ["Ga", 0.3303, 0.6631, 0.0092], ["Ga", 0.3298, 0.1639, 0.0081], ["Ga", 0.5018, 0.4966, 0.9986], ["Ga", 0.6588, 0.824, 0.9997], ["Ga", 0.4912, 0.9914, 0.0027], ["Ga", 0.6633, 0.3246, 0.0004], ["Ga", 0.8302, 0.6628, 0.9994], ["Ga", 0.829, 0.1574, 0.0011], ["N", 0.1651, 0.6665, 0.0152], ["N", 0.3248, 0.9936, 0.014], ["N", 0.162, 0.1646, 0.0129], ["N", 0.3322, 0.4954, 0.0131], ["N", 0.4966, 0.8299, 0.0156], ["N", 0.4991, 0.3294, 0.0141], ["N", 0.6645, 0.66, 0.0138], ["N", 0.8283, 0.9914, 0.0135], ["N", 0.6615, 0.1584, 0.0145], ["N", 0.827, 0.4942, 0.0135], ["N", 0.9966, 0.8295, 0.0131], ["N", 0.997, 0.3293, 0.0129], ["Ga", 0.1648, 0.6672, 0.0567], ["Ga", 0.3318, 0.9972, 0.0562], ["Ga", 0.1633, 0.166, 0.0555], ["Ga", 0.3334, 0.4969, 0.0557], ["Ga", 0.5022, 0.8346, 0.0569], ["Ga", 0.5021, 0.3349, 0.0561], ["Ga", 0.6671, 0.6661, 0.0549], ["Ga", 0.8329, 0.9985, 0.0549], ["Ga", 0.667, 0.1664, 0.0557], ["Ga", 0.8322, 0.5, 0.0552], ["Ga", 0.9992, 0.833, 0.0545], ["Ga", 0.9997, 0.3327, 0.0549], ["N", 0.0, 0.5, 0.0687], ["N", 0.1667, 0.8333, 0.0687], ["N", 0.0, 0.0, 0.0687], ["N", 0.1667, 0.3333, 0.0687], ["N", 0.3333, 0.6667, 0.0687], ["N", 0.3333, 0.1667, 0.0687], ["N", 0.5, 0.5, 0.0687], ["N", 0.6667, 0.8333, 0.0687], ["N", 0.5, 0.0, 0.0687], ["N", 0.6667, 0.3333, 0.0687], ["N", 0.8333, 0.6667, 0.0687], ["N", 0.8333, 0.1667, 0.0687], ["Ga", 0.0, 0.5, 0.1103], ["Ga", 0.1667, 0.8333, 0.1103], ["Ga", 0.0, 0.0, 0.1103], ["Ga", 0.1667, 0.3333, 0.1103], ["Ga", 0.3333, 0.6667, 0.1103], ["Ga", 0.3333, 0.1667, 0.1103], ["Ga", 0.5, 0.5, 0.1103], ["Ga", 0.6667, 0.8333, 0.1103], ["Ga", 0.5, 0.0, 0.1103], ["Ga", 0.6667, 0.3333, 0.1103], ["Ga", 0.8333, 0.6667, 0.1103], ["Ga", 0.8333, 0.1667, 0.1103], ["N", 0.1667, 0.6667, 0.1238], ["N", 0.3333, 1.0, 0.1238], ["N", 0.1667, 0.1667, 0.1238], ["N", 0.3333, 0.5, 0.1238], ["N", 0.5, 0.8333, 0.1238], ["N", 0.5, 0.3333, 0.1238], ["N", 0.6667, 0.6667, 0.1238], ["N", 0.8333, 1.0, 0.1238], ["N", 0.6667, 0.1667, 0.1238], ["N", 0.8333, 0.5, 0.1238], ["N", 0.0, 0.8333, 0.1238], ["N", 1.0, 0.3333, 0.1238], ["Ga", 0.1667, 0.6667, 0.1654], ["Ga", 0.3333, 1.0, 0.1654], ["Ga", 0.1667, 0.1667, 0.1654], ["Ga", 0.3333, 0.5, 0.1654], ["Ga", 0.5, 0.8333, 0.1654], ["Ga", 0.5, 0.3333, 0.1654], ["Ga", 0.6667, 0.6667, 0.1654], ["Ga", 0.8333, 1.0, 0.1654], ["Ga", 0.6667, 0.1667, 0.1654], ["Ga", 0.8333, 0.5, 0.1654], ["Ga", 0.0, 0.8333, 0.1654], ["Ga", 1.0, 0.3333, 0.1654], ["N", 0.0, 0.5, 0.179], ["N", 0.1667, 0.8333, 0.179], ["N", 0.0, 0.0, 0.179], ["N", 0.1667, 0.3333, 0.179], ["N", 0.3333, 0.6667, 0.179], ["N", 0.3333, 0.1667, 0.179], ["N", 0.5, 0.5, 0.179], ["N", 0.6667, 0.8333, 0.179], ["N", 0.5, 0.0, 0.179], ["N", 0.6667, 0.3333, 0.179], ["N", 0.8333, 0.6667, 0.179], ["N", 0.8333, 0.1667, 0.179], ["Ga", 0.0, 0.5, 0.2205], ["Ga", 0.1667, 0.8333, 0.2205], ["Ga", 0.0, 0.0, 0.2205], ["Ga", 0.1667, 0.3333, 0.2205], ["Ga", 0.3333, 0.6667, 0.2205], ["Ga", 0.3333, 0.1667, 0.2205], ["Ga", 0.5, 0.5, 0.2205], ["Ga", 0.6667, 0.8333, 0.2205], ["Ga", 0.5, 0.0, 0.2205], ["Ga", 0.6667, 0.3333, 0.2205], ["Ga", 0.8333, 0.6667, 0.2205], ["Ga", 0.8333, 0.1667, 0.2205], ["N", 0.1667, 0.6667, 0.2341], ["N", 0.3333, 1.0, 0.2341], ["N", 0.1667, 0.1667, 0.2341], ["N", 0.3333, 0.5, 0.2341], ["N", 0.5, 0.8333, 0.2341], ["N", 0.5, 0.3333, 0.2341], ["N", 0.6667, 0.6667, 0.2341], ["N", 0.8333, 1.0, 0.2341], ["N", 0.6667, 0.1667, 0.2341], ["N", 0.8333, 0.5, 0.2341], ["N", 0.0, 0.8333, 0.2341], ["N", 1.0, 0.3333, 0.2341], ["H", 0.3333, 1.0, 0.2558], ["H", 0.1667, 0.1667, 0.2558], ["H", 0.3333, 0.5, 0.2558], ["H", 0.5, 0.8333, 0.2558], ["H", 0.6667, 0.6667, 0.2558], ["H", 0.6667, 0.1667, 0.2558], ["H", 0.8333, 0.5, 0.2558], ["H", 0.0, 0.8333, 0.2558], ["H", 1.0, 0.3333, 0.2558], ["O", 0.646, 0.9451, 0.8486], ["La", 0.7857, 0.8258, 0.9296], ["O", 0.0406, 0.4602, 0.8441], ["La", 0.8265, 0.488, 0.8632], ["O", 0.8178, 0.5008, 0.7833], ["O", 0.1494, 0.8104, 0.9599], ["O", 0.5739, 0.9001, 0.7462], ["La", 0.7388, 0.1345, 0.7285], ["O", 0.4633, 0.1726, 0.7586], ["O", 0.4181, 0.5278, 0.7444], ["La", 0.7299, 0.6623, 0.6615], ["O", 0.6113, 0.3998, 0.7081], ["O", 0.8538, 0.0174, 0.7119], ["O", 0.8361, 0.6618, 0.9593], ["O", 0.8044, 0.1426, 0.9617], ["O", 0.5146, 0.04, 0.6344], ["O", 0.7256, 0.6254, 0.8985], ["La", 0.8872, 0.0732, 0.8594], ["O", 0.1704, 0.0976, 0.7536], ["La", 0.5634, 0.8909, 0.657], ["La", 0.0005, 0.1603, 0.673], ["La", 0.2984, 0.8831, 0.9192], ["O", 0.1802, 0.8712, 0.633], ["O", 0.4287, 0.1312, 0.8287], ["O", 0.3327, 0.1589, 0.6358], ["La", 0.3591, 0.8495, 0.7197], ["O", 0.0182, 0.5381, 0.9642], ["La", 0.8595, 0.7266, 0.8022], ["La", 0.4101, 0.5476, 0.7943], ["O", 0.9926, 0.9989, 0.9596], ["La", 0.0843, 0.6745, 0.6622], ["La", 0.636, 0.9492, 0.7975], ["O", 0.5515, 0.0395, 0.6949], ["O", 0.8415, 0.3071, 0.6832], ["O", 0.3788, 0.8269, 0.8002], ["La", 0.188, 0.4175, 0.8715], ["La", 0.1633, 0.4597, 0.7343], ["O", 0.9172, 0.6725, 0.694], ["O", 0.9616, 0.975, 0.8974], ["O", 0.6457, 0.2839, 0.9616], ["O", 0.9046, 0.1236, 0.8099], ["O", 0.7154, 0.8389, 0.6342], ["La", 0.0438, 0.9063, 0.7221], ["O", 0.9309, 0.3734, 0.7432], ["O", 0.0118, 0.2399, 0.8984], ["O", 0.5863, 0.3067, 0.8812], ["La", 0.3752, 0.2833, 0.7313], ["O", 0.0055, 0.4718, 0.6328], ["O", 0.8501, 0.7396, 0.7485], ["Ti", 0.9746, 0.6488, 0.9388], ["Ti", 0.2157, 0.0115, 0.6605], ["O", 0.868, 0.4825, 0.9175], ["La", 0.8284, 0.516, 0.7314], ["O", 0.6111, 0.7819, 0.9632], ["O", 0.1607, 0.4052, 0.7845], ["O", 0.0988, 0.9409, 0.8095], ["Ti", 0.6355, 0.1185, 0.9487], ["La", 0.1447, 0.1475, 0.9244], ["Ti", 0.8463, 0.3227, 0.6459], ["O", 0.1613, 0.3202, 0.6376], ["La", 0.0845, 0.9099, 0.8636], ["O", 0.7075, 0.1675, 0.7777], ["La", 0.6109, 0.4218, 0.9233], ["O", 0.1803, 0.8278, 0.747], ["O", 0.2181, 0.8846, 0.6874], ["O", 0.3189, 0.1468, 0.6909], ["O", 0.0535, 0.7594, 0.9085], ["La", 0.416, 0.3127, 0.8542], ["La", 0.9222, 0.3455, 0.7983], ["O", 0.3769, 0.5843, 0.843], ["O", 0.1571, 0.1877, 0.8507], ["O", 0.6454, 0.7409, 0.789], ["O", 0.5571, 0.7045, 0.687], ["La", 0.2944, 0.9818, 0.7846], ["O", 0.1838, 0.3248, 0.701], ["O", 0.3851, 0.3351, 0.8018], ["O", 0.0439, 0.9806, 0.6686], ["O", 0.3478, 0.6886, 0.6374], ["O", 0.5659, 0.7545, 0.9051], ["O", 0.6501, 0.516, 0.8357], ["O", 0.8525, 0.8529, 0.8448], ["La", 0.9815, 0.3582, 0.9338], ["O", 0.1952, 0.5482, 0.9116], ["O", 0.3796, 0.4087, 0.8999], ["O", 0.2781, 0.0644, 0.905], ["La", 0.5344, 0.2217, 0.6698], ["O", 0.0008, 0.6923, 0.8406], ["La", 0.5479, 0.0835, 0.8628], ["La", 0.4009, 0.5865, 0.9333], ["La", 0.3356, 0.5047, 0.6649], ["O", 0.4929, 0.4682, 0.9608], ["O", 0.2329, 0.6282, 0.6982], ["La", 0.6009, 0.3085, 0.797], ["O", 0.8887, 0.665, 0.6322], ["O", 0.7387, 0.2784, 0.8355], ["O", 0.4737, 0.9773, 0.9635], ["O", 0.7036, 0.3472, 0.6334], ["O", 0.1653, 0.3404, 0.959], ["O", 0.3045, 0.8695, 0.869], ["O", 0.5195, 0.5035, 0.6378], ["La", 0.2266, 0.7012, 0.8361], ["La", 0.1284, 0.1684, 0.7985], ["O", 0.8356, 0.1597, 0.6339], ["La", 0.6212, 0.7017, 0.8617], ["La", 0.6408, 0.742, 0.7347], ["O", 0.6159, 0.0957, 0.9124]]}, "structure_after_r2scan": {"lattice_angstrom": [[9.567, 5.524, 0.0], [-9.567, 5.524, 0.0], [0.0, 0.0, 47.112]], "sites_fractional": [["Ga", 0.0066, 0.504, 0.5941], ["Ga", 0.1743, 0.8435, 0.5953], ["Ga", 0.0049, 0.0032, 0.5894], ["Ga", 0.1725, 0.3391, 0.5984], ["Ga", 0.3402, 0.6752, 0.5981], ["Ga", 0.339, 0.1685, 0.5957], ["Ga", 0.5083, 0.504, 0.5989], ["Ga", 0.673, 0.8364, 0.5958], ["Ga", 0.5047, 0.0093, 0.5958], ["Ga", 0.672, 0.3369, 0.5936], ["Ga", 0.8442, 0.6677, 0.595], ["Ga", 0.839, 0.1702, 0.5951], ["N", 0.1726, 0.6736, 0.5828], ["N", 0.3386, 0.0052, 0.5806], ["N", 0.1718, 0.1722, 0.5824], ["N", 0.3407, 0.5061, 0.584], ["N", 0.5063, 0.8396, 0.5827], ["N", 0.5042, 0.3375, 0.5825], ["N", 0.6742, 0.6691, 0.5827], ["N", 0.8388, 0.0049, 0.5815], ["N", 0.6744, 0.1713, 0.5811], ["N", 0.8396, 0.5012, 0.5804], ["N", 0.0061, 0.8383, 0.5807], ["N", 0.007, 0.3363, 0.5819], ["Ga", 0.1683, 0.6679, 0.5411], ["Ga", 0.3343, 0.0008, 0.5402], ["Ga", 0.169, 0.1696, 0.5404], ["Ga", 0.3348, 0.5013, 0.5421], ["Ga", 0.5002, 0.834, 0.5413], ["Ga", 0.5005, 0.3347, 0.541], ["Ga", 0.6668, 0.6661, 0.5413], ["Ga", 0.8324, 0.0004, 0.5398], ["Ga", 0.6672, 0.1669, 0.5403], ["Ga", 0.8341, 0.5, 0.5399], ["Ga", 0.0006, 0.8326, 0.5396], ["Ga", 0.0013, 0.3336, 0.5408], ["N", 0.0, 0.5, 0.5268], ["N", 0.1667, 0.8333, 0.5268], ["N", 0.0, 0.0, 0.5268], ["N", 0.1667, 0.3333, 0.5268], ["N", 0.3333, 0.6667, 0.5268], ["N", 0.3333, 0.1667, 0.5268], ["N", 0.5, 0.5, 0.5268], ["N", 0.6667, 0.8333, 0.5268], ["N", 0.5, 0.0, 0.5268], ["N", 0.6667, 0.3333, 0.5268], ["N", 0.8333, 0.6667, 0.5268], ["N", 0.8333, 0.1667, 0.5268], ["Ga", 0.0, 0.5, 0.4853], ["Ga", 0.1667, 0.8333, 0.4853], ["Ga", 0.0, 0.0, 0.4853], ["Ga", 0.1667, 0.3333, 0.4853], ["Ga", 0.3333, 0.6667, 0.4853], ["Ga", 0.3333, 0.1667, 0.4853], ["Ga", 0.5, 0.5, 0.4853], ["Ga", 0.6667, 0.8333, 0.4853], ["Ga", 0.5, 0.0, 0.4853], ["Ga", 0.6667, 0.3333, 0.4853], ["Ga", 0.8333, 0.6667, 0.4853], ["Ga", 0.8333, 0.1667, 0.4853], ["N", 0.1667, 0.6667, 0.4717], ["N", 0.3333, 1.0, 0.4717], ["N", 0.1667, 0.1667, 0.4717], ["N", 0.3333, 0.5, 0.4717], ["N", 0.5, 0.8333, 0.4717], ["N", 0.5, 0.3333, 0.4717], ["N", 0.6667, 0.6667, 0.4717], ["N", 0.8333, 1.0, 0.4717], ["N", 0.6667, 0.1667, 0.4717], ["N", 0.8333, 0.5, 0.4717], ["N", 0.0, 0.8333, 0.4717], ["N", 1.0, 0.3333, 0.4717], ["Ga", 0.1667, 0.6667, 0.4302], ["Ga", 0.3333, 1.0, 0.4302], ["Ga", 0.1667, 0.1667, 0.4302], ["Ga", 0.3333, 0.5, 0.4302], ["Ga", 0.5, 0.8333, 0.4302], ["Ga", 0.5, 0.3333, 0.4302], ["Ga", 0.6667, 0.6667, 0.4302], ["Ga", 0.8333, 1.0, 0.4302], ["Ga", 0.6667, 0.1667, 0.4302], ["Ga", 0.8333, 0.5, 0.4302], ["Ga", 0.0, 0.8333, 0.4302], ["Ga", 1.0, 0.3333, 0.4302], ["N", 0.0, 0.5, 0.4166], ["N", 0.1667, 0.8333, 0.4166], ["N", 0.0, 0.0, 0.4166], ["N", 0.1667, 0.3333, 0.4166], ["N", 0.3333, 0.6667, 0.4166], ["N", 0.3333, 0.1667, 0.4166], ["N", 0.5, 0.5, 0.4166], ["N", 0.6667, 0.8333, 0.4166], ["N", 0.5, 0.0, 0.4166], ["N", 0.6667, 0.3333, 0.4166], ["N", 0.8333, 0.6667, 0.4166], ["N", 0.8333, 0.1667, 0.4166], ["Ga", 0.0, 0.5, 0.375], ["Ga", 0.1667, 0.8333, 0.375], ["Ga", 0.0, 0.0, 0.375], ["Ga", 0.1667, 0.3333, 0.375], ["Ga", 0.3333, 0.6667, 0.375], ["Ga", 0.3333, 0.1667, 0.375], ["Ga", 0.5, 0.5, 0.375], ["Ga", 0.6667, 0.8333, 0.375], ["Ga", 0.5, 0.0, 0.375], ["Ga", 0.6667, 0.3333, 0.375], ["Ga", 0.8333, 0.6667, 0.375], ["Ga", 0.8333, 0.1667, 0.375], ["N", 0.1667, 0.6667, 0.3615], ["N", 0.3333, 1.0, 0.3615], ["N", 0.1667, 0.1667, 0.3615], ["N", 0.3333, 0.5, 0.3615], ["N", 0.5, 0.8333, 0.3615], ["N", 0.5, 0.3333, 0.3615], ["N", 0.6667, 0.6667, 0.3615], ["N", 0.8333, 1.0, 0.3615], ["N", 0.6667, 0.1667, 0.3615], ["N", 0.8333, 0.5, 0.3615], ["N", 0.0, 0.8333, 0.3615], ["N", 1.0, 0.3333, 0.3615], ["H", 0.3333, 1.0, 0.3398], ["H", 0.1667, 0.1667, 0.3398], ["H", 0.3333, 0.5, 0.3398], ["H", 0.5, 0.8333, 0.3398], ["H", 0.6667, 0.6667, 0.3398], ["H", 0.6667, 0.1667, 0.3398], ["H", 0.8333, 0.5, 0.3398], ["H", 0.0, 0.8333, 0.3398], ["H", 1.0, 0.3333, 0.3398], ["Ga", 0.994, 0.5, 0.0022], ["Ga", 0.1568, 0.8265, 0.9969], ["Ga", 0.993, 0.9945, 0.9963], ["Ga", 0.1612, 0.3326, 0.9967], ["Ga", 0.3295, 0.6641, 0.0083], ["Ga", 0.3284, 0.1651, 0.0067], ["Ga", 0.4986, 0.4968, 0.9978], ["Ga", 0.6577, 0.8239, 0.9989], ["Ga", 0.4884, 0.9913, 0.0015], ["Ga", 0.6612, 0.3257, 0.0002], ["Ga", 0.8271, 0.6626, 0.9984], ["Ga", 0.8251, 0.1568, 1.0], ["N", 0.1637, 0.6668, 0.0148], ["N", 0.3224, 0.9938, 0.0135], ["N", 0.1605, 0.1656, 0.0124], ["N", 0.3297, 0.4958, 0.0131], ["N", 0.4957, 0.8313, 0.0152], ["N", 0.4971, 0.3302, 0.0141], ["N", 0.6619, 0.6598, 0.0136], ["N", 0.8271, 0.9924, 0.0129], ["N", 0.6587, 0.1584, 0.0142], ["N", 0.8236, 0.4952, 0.0139], ["N", 0.9946, 0.8295, 0.0125], ["N", 0.9932, 0.3288, 0.0128], ["Ga", 0.1648, 0.6675, 0.0561], ["Ga", 0.3314, 0.9975, 0.0555], ["Ga", 0.1632, 0.1661, 0.0548], ["Ga", 0.3332, 0.4971, 0.0552], ["Ga", 0.5021, 0.8348, 0.0563], ["Ga", 0.5017, 0.3348, 0.0556], ["Ga", 0.6668, 0.6659, 0.0545], ["Ga", 0.8328, 0.9987, 0.0542], ["Ga", 0.6666, 0.1662, 0.0551], ["Ga", 0.8313, 0.5002, 0.055], ["Ga", 0.9988, 0.833, 0.0538], ["Ga", 0.9989, 0.3322, 0.0544], ["N", 0.0, 0.5, 0.0687], ["N", 0.1667, 0.8333, 0.0687], ["N", 0.0, 0.0, 0.0687], ["N", 0.1667, 0.3333, 0.0687], ["N", 0.3333, 0.6667, 0.0687], ["N", 0.3333, 0.1667, 0.0687], ["N", 0.5, 0.5, 0.0687], ["N", 0.6667, 0.8333, 0.0687], ["N", 0.5, 0.0, 0.0687], ["N", 0.6667, 0.3333, 0.0687], ["N", 0.8333, 0.6667, 0.0687], ["N", 0.8333, 0.1667, 0.0687], ["Ga", 0.0, 0.5, 0.1103], ["Ga", 0.1667, 0.8333, 0.1103], ["Ga", 0.0, 0.0, 0.1103], ["Ga", 0.1667, 0.3333, 0.1103], ["Ga", 0.3333, 0.6667, 0.1103], ["Ga", 0.3333, 0.1667, 0.1103], ["Ga", 0.5, 0.5, 0.1103], ["Ga", 0.6667, 0.8333, 0.1103], ["Ga", 0.5, 0.0, 0.1103], ["Ga", 0.6667, 0.3333, 0.1103], ["Ga", 0.8333, 0.6667, 0.1103], ["Ga", 0.8333, 0.1667, 0.1103], ["N", 0.1667, 0.6667, 0.1238], ["N", 0.3333, 1.0, 0.1238], ["N", 0.1667, 0.1667, 0.1238], ["N", 0.3333, 0.5, 0.1238], ["N", 0.5, 0.8333, 0.1238], ["N", 0.5, 0.3333, 0.1238], ["N", 0.6667, 0.6667, 0.1238], ["N", 0.8333, 1.0, 0.1238], ["N", 0.6667, 0.1667, 0.1238], ["N", 0.8333, 0.5, 0.1238], ["N", 0.0, 0.8333, 0.1238], ["N", 1.0, 0.3333, 0.1238], ["Ga", 0.1667, 0.6667, 0.1654], ["Ga", 0.3333, 1.0, 0.1654], ["Ga", 0.1667, 0.1667, 0.1654], ["Ga", 0.3333, 0.5, 0.1654], ["Ga", 0.5, 0.8333, 0.1654], ["Ga", 0.5, 0.3333, 0.1654], ["Ga", 0.6667, 0.6667, 0.1654], ["Ga", 0.8333, 1.0, 0.1654], ["Ga", 0.6667, 0.1667, 0.1654], ["Ga", 0.8333, 0.5, 0.1654], ["Ga", 0.0, 0.8333, 0.1654], ["Ga", 1.0, 0.3333, 0.1654], ["N", 0.0, 0.5, 0.179], ["N", 0.1667, 0.8333, 0.179], ["N", 0.0, 0.0, 0.179], ["N", 0.1667, 0.3333, 0.179], ["N", 0.3333, 0.6667, 0.179], ["N", 0.3333, 0.1667, 0.179], ["N", 0.5, 0.5, 0.179], ["N", 0.6667, 0.8333, 0.179], ["N", 0.5, 0.0, 0.179], ["N", 0.6667, 0.3333, 0.179], ["N", 0.8333, 0.6667, 0.179], ["N", 0.8333, 0.1667, 0.179], ["Ga", 0.0, 0.5, 0.2205], ["Ga", 0.1667, 0.8333, 0.2205], ["Ga", 0.0, 0.0, 0.2205], ["Ga", 0.1667, 0.3333, 0.2205], ["Ga", 0.3333, 0.6667, 0.2205], ["Ga", 0.3333, 0.1667, 0.2205], ["Ga", 0.5, 0.5, 0.2205], ["Ga", 0.6667, 0.8333, 0.2205], ["Ga", 0.5, 0.0, 0.2205], ["Ga", 0.6667, 0.3333, 0.2205], ["Ga", 0.8333, 0.6667, 0.2205], ["Ga", 0.8333, 0.1667, 0.2205], ["N", 0.1667, 0.6667, 0.2341], ["N", 0.3333, 1.0, 0.2341], ["N", 0.1667, 0.1667, 0.2341], ["N", 0.3333, 0.5, 0.2341], ["N", 0.5, 0.8333, 0.2341], ["N", 0.5, 0.3333, 0.2341], ["N", 0.6667, 0.6667, 0.2341], ["N", 0.8333, 1.0, 0.2341], ["N", 0.6667, 0.1667, 0.2341], ["N", 0.8333, 0.5, 0.2341], ["N", 0.0, 0.8333, 0.2341], ["N", 1.0, 0.3333, 0.2341], ["H", 0.3333, 1.0, 0.2558], ["H", 0.1667, 0.1667, 0.2558], ["H", 0.3333, 0.5, 0.2558], ["H", 0.5, 0.8333, 0.2558], ["H", 0.6667, 0.6667, 0.2558], ["H", 0.6667, 0.1667, 0.2558], ["H", 0.8333, 0.5, 0.2558], ["H", 0.0, 0.8333, 0.2558], ["H", 1.0, 0.3333, 0.2558], ["O", 0.6284, 0.971, 0.8473], ["La", 0.7832, 0.8327, 0.9272], ["O", 0.0073, 0.474, 0.8448], ["La", 0.8082, 0.5019, 0.8605], ["O", 0.7814, 0.5152, 0.7828], ["O", 0.1446, 0.8081, 0.9588], ["O", 0.5733, 0.9336, 0.7434], ["La", 0.7447, 0.1648, 0.7255], ["O", 0.418, 0.1451, 0.752], ["O", 0.4048, 0.5503, 0.7454], ["La", 0.7459, 0.7011, 0.6607], ["O", 0.5841, 0.4096, 0.7089], ["O", 0.8496, 0.0414, 0.7075], ["O", 0.8247, 0.6638, 0.9586], ["O", 0.7956, 0.145, 0.9609], ["O", 0.5127, 0.0412, 0.6334], ["O", 0.6997, 0.6318, 0.8983], ["La", 0.8722, 0.0952, 0.8576], ["O", 0.1353, 0.1139, 0.7518], ["La", 0.5511, 0.904, 0.661], ["La", 0.0199, 0.1879, 0.6737], ["La", 0.2785, 0.8764, 0.9155], ["O", 0.1784, 0.8762, 0.6334], ["O", 0.3944, 0.1479, 0.8292], ["O", 0.3311, 0.1641, 0.6341], ["La", 0.3622, 0.9206, 0.7243], ["O", 0.9941, 0.5369, 0.9651], ["La", 0.832, 0.7475, 0.8004], ["La", 0.4087, 0.5546, 0.7954], ["O", 0.9933, 0.0048, 0.9584], ["La", 0.0946, 0.6926, 0.6653], ["La", 0.6188, 0.9788, 0.7952], ["O", 0.5484, 0.0829, 0.694], ["O", 0.8433, 0.3409, 0.6844], ["O", 0.3661, 0.8689, 0.7977], ["La", 0.1666, 0.449, 0.8718], ["La", 0.1709, 0.5202, 0.7353], ["O", 0.9145, 0.6894, 0.6938], ["O", 0.9536, 0.9949, 0.8958], ["O", 0.6389, 0.2871, 0.9616], ["O", 0.8798, 0.1504, 0.8081], ["O", 0.6982, 0.8545, 0.6339], ["La", 0.0202, 0.919, 0.7213], ["O", 0.9313, 0.414, 0.7432], ["O", 0.9973, 0.2594, 0.8974], ["O", 0.5711, 0.3253, 0.88], ["La", 0.3464, 0.2986, 0.7321], ["O", 0.0049, 0.4881, 0.6338], ["O", 0.8232, 0.7546, 0.7469], ["Ti", 0.9655, 0.6541, 0.9381], ["Ti", 0.1975, 0.0248, 0.6588], ["O", 0.8594, 0.4912, 0.9159], ["La", 0.8066, 0.5323, 0.7309], ["O", 0.6089, 0.781, 0.9627], ["O", 0.1554, 0.4543, 0.7863], ["O", 0.0572, 0.9678, 0.8093], ["Ti", 0.6251, 0.1214, 0.9477], ["La", 0.14, 0.1631, 0.9215], ["Ti", 0.8443, 0.3394, 0.6473], ["O", 0.1736, 0.3389, 0.637], ["La", 0.0655, 0.9212, 0.8611], ["O", 0.6935, 0.1996, 0.7736], ["La", 0.6069, 0.4278, 0.9233], ["O", 0.1454, 0.8408, 0.7487], ["O", 0.2054, 0.9174, 0.6883], ["O", 0.2737, 0.1788, 0.6867], ["O", 0.0306, 0.7725, 0.9083], ["La", 0.3961, 0.3329, 0.8548], ["La", 0.9044, 0.3745, 0.796], ["O", 0.3512, 0.6091, 0.8416], ["O", 0.1427, 0.2304, 0.8479], ["O", 0.626, 0.7682, 0.7888], ["O", 0.5607, 0.7124, 0.6858], ["La", 0.2545, 0.003, 0.785], ["O", 0.1799, 0.3741, 0.7023], ["O", 0.3585, 0.3283, 0.7892], ["O", 0.0184, 0.9847, 0.6595], ["O", 0.3467, 0.6949, 0.6371], ["O", 0.5506, 0.7756, 0.9054], ["O", 0.592, 0.5291, 0.8317], ["O", 0.8253, 0.8663, 0.8457], ["La", 0.9695, 0.3643, 0.9349], ["O", 0.1893, 0.582, 0.9151], ["O", 0.3494, 0.4161, 0.8998], ["O", 0.2688, 0.073, 0.9016], ["La", 0.518, 0.2522, 0.6691], ["O", 0.9771, 0.7071, 0.8362], ["La", 0.5187, 0.0972, 0.8615], ["La", 0.3957, 0.5965, 0.933], ["La", 0.3479, 0.5225, 0.666], ["O", 0.4775, 0.4611, 0.9604], ["O", 0.2661, 0.6953, 0.6996], ["La", 0.5716, 0.3106, 0.7936], ["O", 0.8854, 0.6688, 0.632], ["O", 0.7051, 0.2942, 0.8325], ["O", 0.4656, 0.9769, 0.9624], ["O", 0.6944, 0.3469, 0.633], ["O", 0.1567, 0.3475, 0.9587], ["O", 0.2744, 0.8658, 0.8657], ["O", 0.5274, 0.5114, 0.638], ["La", 0.2046, 0.7118, 0.8292], ["La", 0.1031, 0.1966, 0.7962], ["O", 0.8467, 0.182, 0.6352], ["La", 0.5943, 0.7286, 0.8606], ["La", 0.6169, 0.7565, 0.7343], ["O", 0.6057, 0.1149, 0.9115]]}, "definitions": "The barrier for holes is the channel's valence edge less the insulator's, and that for electrons is the insulator's conduction edge less the channel's. By our own rule, the glass's valence edge passes over one filled level for every 20 anions, which in oxides usually puts it 0.2 to 0.7 eV under the highest, and with nitrogen can put it further. Its conduction edge passes over up to as many empty levels that are spread over fewer than ten atoms.", "run_times": ["r²SCAN and HSE06 on the channel's crystal (4 atoms): 11 s on 16 vCPUs (Intel Xeon).", "melt, quench and vibrations of the glass with PET-MAD, 6 runs (92 atoms): 1,781 to 1,910 s each on 4 vCPUs (AMD EPYC).", "r²SCAN relaxation of the glass in the DFT code, 6 runs (92 atoms): 167 to 620 s each on 16 vCPUs (AMD EPYC).", "levels of the glass in the DFT code, once with HSE06 and twice with dielectric-dependent PBE0, 6 runs (92 atoms): 241 to 458 s each on 16 vCPUs (AMD EPYC, Intel Xeon).", "melt and quench of the insulator on the channel with PET-MAD, 10 runs (274 atoms): 964 to 1,993 s each on 16 vCPUs (AMD EPYC).", "r²SCAN relaxation of the stack in the DFT code, 10 runs (364 atoms): 532 to 1,155 s each on 16 vCPUs (AMD EPYC, Intel Xeon)."]}